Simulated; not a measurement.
{"formula": "Gd2I5", "space_group": "P2_1/m", "property": "relaxed structure and formation energy", "method": {"name": "r²SCAN+rVV10", "program": "our DFT code", "known_error": "On layered crystals in our tests, it missed measured formation enthalpies by 0.08 eV per atom and volumes by 1.9% on average. Its competing phases and elements may have used any of our builds. Put on one zero, their energies agreed within 0.13 meV per atom in nine of ten, but about one magnetic run in fifty ended in another state."}, "notes": ["The values with spin–orbit coupling rest on a further run, with no atom moved and the spins started along c. All the others leave it out. In our tests on six compounds, our DFT code and VASP differed by 0.01 eV per atom on average in the coupling's effect on the formation energy.", "The hull is built from a list of measured and predicted phases of these elements, in the same method. Most of those were relaxed by a learned potential and then loosely by DFT, which in a few left the potential's cell as it was.", "A label such as Gd1 counts that element's sites, in the structure's order.", "Its two gaps alone don't show whether spin–orbit coupling has inverted the bands.", "With spin–orbit coupling a gap in r²SCAN+rVV10 is usually too narrow, unless the bands are inverted, so it needn't be nearer the real one than the gap without.", "r²SCAN+rVV10 can choose the wrong magnetic order, or give one to a crystal that really has none."], "caution": "Some of these results are doubtful; see the notes after them.", "values": {"formation_energy_eV_per_atom": -1.558, "energy_above_hull_meV_per_atom": 9, "cohesive_energy_eV_per_atom": 3.82, "band_gap_eV": 0.4, "gap_is_direct": false, "least_direct_gap_eV": 0.6, "density_g_per_cm3": 6.01, "volume_Å3_per_atom": 37.48, "magnetic_order": "ferromagnetic", "kind_of_order_is_decided_in_this_method": false, "net_moment_μB_per_formula_unit": 15.0, "formation_energy_with_spin_orbit_eV_per_atom": -1.541, "band_gap_with_spin_orbit_eV": 0.2, "dimensions_of_bonding": 2, "is_polar": false, "nearest_neighbours_Å": {"Gd–I": 3.07}, "neighbours": {"Gd1 and Gd2": "7 I at 3.07 to 3.41 Å", "I1 and I2": "3 Gd at 3.13 to 3.41 Å", "I3": "2 Gd at 3.07 Å (86° apart)", "I4 and I5": "3 Gd at 3.13 to 3.19 Å"}, "lowest_mixture_of_other_formulas": [{"formula": "GdI3", "space_group": "R-3", "share_of_atoms": 0.571, "formation_energy_eV_per_atom": -1.594, "structure_is_by_analogy": true}, {"formula": "GdI2", "space_group": "R3m", "share_of_atoms": 0.429, "formation_energy_eV_per_atom": -1.533, "structure_is_from": "Alexandria"}], "energy_above_that_mixture_meV_per_atom": 9}, "structure": {"cell": {"a": 8.728, "b": 4.204, "c": 14.302, "beta": 91.33}, "sites": [["Gd", "2e", 0.102, 0.25, 0.153], ["Gd", "2e", 0.5891, 0.25, 0.6599], ["I", "2e", 0.1407, 0.25, 0.9254], ["I", "2e", 0.3101, 0.25, 0.4887], ["I", "2e", 0.646, 0.25, 0.2799], ["I", "2e", 0.64, 0.25, 0.8815], ["I", "2e", 0.9485, 0.25, 0.6862]], "relaxed_in": "r²SCAN+rVV10", "before_relaxation": {"source": "a guess, made by putting other elements into another crystal's structure, and relaxing or resizing it with learned potentials", "space_group": "P2_1/m", "cell": {"a": 10.058, "b": 4.194, "c": 16.321, "beta": 94.24}, "sites": [["Gd", "2e", 0.0919, 0.25, 0.1402], ["Gd", "2e", 0.653, 0.25, 0.6932], ["I", "2e", 0.1224, 0.25, 0.9362], ["I", "2e", 0.2883, 0.25, 0.4388], ["I", "2e", 0.5645, 0.25, 0.2778], ["I", "2e", 0.6862, 0.25, 0.8874], ["I", "2e", 0.9666, 0.25, 0.7207]]}}, "notes_on_the_results": {"notes": ["DFT reaches this structure both by itself and after a learned potential has taken the relaxation's first steps. No distortion of lower symmetry was looked for, except any that an order of spins or orbitals brings, so the crystal may be unstable against one.", "The crystal's relaxation moved far from the starting structure.", "Through its 7 I, Gd1 shares faces with 2 Gd, and edges with 4 Gd. Through its 7 I, Gd2 shares edges with 6 Gd.", "The strongest bonds, judged by their lengths, form layers, and the shortest contact between those is I–I at 4.09 Å.", "The formation energy is relative to ferromagnetic hcp Gd and solid I₂.", "The magnetic order is undecided, since the lowest states are too close to rank with confidence.", "The band gap runs from the top of the valence bands at a point near k = (0.47, 0.13, −0.48) in the majority spin to the bottom of the conduction bands at the zone-boundary point k = (0, 0.5, 0) in the other. The least direct gap within one spin lies at a point near k = (0.48, 0, −0.24). Here k is in the reciprocal axes of the conventional cell.", "In r²SCAN+rVV10, a gap as narrow as this crystal's is often half the real one, or less."]}, "run_times": {"relaxation_and_ground_state": ["The learned potential PET-OMat, first guess at the structure, which DFT may not use (14 atoms): 11 s on 4 vCPUs (AMD EPYC).", "Our DFT code, r²SCAN+rVV10 single point, 33 runs (spin-polarised): from 10 s (14 atoms, 36 k-points, light settings) to 1.7 min (56 atoms, 12 k-points, light settings) on 16 vCPUs, summing to 14 min.", "Our DFT code, r²SCAN+rVV10 single point (14 atoms, 16 k-points, spin-polarised): 45 s on 4 vCPUs (Intel Xeon).", "Our DFT code, r²SCAN+rVV10 relaxation, 8 runs (spin-polarised): from 14 s (14 atoms, 16 k-points, 2 steps) to 4.8 min (14 atoms, 36 k-points, 22 steps) on 16 vCPUs (Intel Xeon), summing to 9.9 min.", "Our DFT code, r²SCAN+rVV10 single point with band energies, 4 runs (14 atoms, spin-polarised): from 25 s (30 k-points, bands at 22 k-points) to 4.1 min (96 k-points, bands at 101 k-points) on 16 vCPUs (Intel Xeon), summing to 6.1 min.", "Our DFT code, r²SCAN+rVV10+SOC single point with band energies, 2 runs (14 atoms, 30 k-points): 69 s (bands at 22 k-points) and 1.9 min (with a search for the band edges over many further k-points) on 16 vCPUs (Intel Xeon).", "Together these used 8.9 vCPU-hours."]}}